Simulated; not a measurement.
{"formula": "Ti2O", "space_group": "P-3m1", "property": "surface energy and work function", "of": {"face": "(1 0 -1 0)", "terminations": ["Ti, with Ti at 0.85 Å beneath it as cut", "O, with Ti at 0.85 Å beneath it as cut"]}, "method": {"name": "r²SCAN on a slab", "program": "dft", "known_error": "In our r²SCAN tests, work functions were 0.2 eV too low on average and up to 0.7 (37 faces of 16 crystals), and five elements' mean surface energies within 21% of measurement; compounds' are untested."}, "notes": ["The surface stress is rough: in our test on one face of a metal, it went from 0.8 to 1.9 N/m with the mesh and the thickness.", "The cut breaks 42.2 Ti–Ti (2.80 to 3.10 Å) and 21.1 Ti–O (2.14 Å) bonds per nm², for the two new faces together.", "The slab's two sides differ, so its energy and stress are their means, and any pair of numbers is in the order of the terminations.", "The slab is bare and stoichiometric. A learned potential (PET-OMat) chose its cut and starting positions, from which r²SCAN relaxed it, with its middle held. A reconstruction may have been missed, and no other thickness was tried.", "The remaining notes are on the crystal's structure and ground state.", "A real form can lie above another if it is made at high pressure or temperature. DFT can also misrank two forms, as r²SCAN puts rutile above anatase, and hcp Co above bcc."], "caution": "The crystal's structure or ground state is in some doubt; see the notes after the results.", "values": {"mean_surface_energy_J_per_m2": 2.45, "work_function_eV": [3.71, 4.57], "mean_tensile_surface_stress_averaged_over_directions_N_per_m": 1.2, "outer_atoms_move_out_from_slab_middle_A": [{"Ti": -0.04}, {"O": -0.19}]}, "structure": {"cell": {"a": 2.952, "c": 4.813}, "sites": [["Ti", "2d", "1/3", "2/3", 0.2688], ["O", "1a", 0, 0, 0]], "relaxed_in": "r²SCAN", "starting_structure": "a calculated one from the Materials Project", "slab": {"atoms": 18, "thickness_A": 15.3, "surface_cell": {"a": 2.95, "b": 4.81, "gamma": 90.0}}}, "ground_state": {"method": "r²SCAN", "program": "dft", "energy_above_hull_meV_per_atom": 6, "magnetic_order": "none"}, "notes_on_the_results": {"notes": ["Another cut of this face gives 2.31 J/m².", "The remaining notes are on the crystal's structure and ground state.", "The crystal lies 6 meV per atom above another structure of this formula, one built by analogy with a form of Ti₆O₂N, in space group Pnnm."]}, "run_times": {"this_property": ["The learned potential PET-OMat, first guess at the structure, which DFT may not use (3 atoms): 10 s on 4 vCPUs (AMD EPYC).", "The learned potential PET-OMat, screening and relaxations of candidate slabs, 3 runs (at most 112 atoms): from 18 s (1 face) to 91 s (12 faces) on 16 vCPUs, summing to 2.1 min.", "r²SCAN relaxation in a fixed cell, 4 runs (cell with vacuum): from 56 s (21 atoms, 91 k-points, 6 steps) to 1.8 min (18 atoms, 104 k-points, 6 steps) on 16 vCPUs (AMD EPYC), summing to 5.8 min.", "r²SCAN single point, 6 runs: from 11 s (18 atoms, 209 k-points, cell with vacuum) to 30 s (6 atoms, 3,120 k-points) on 16 vCPUs, summing to 2.2 min.", "r²SCAN single point, 2 runs (3 atoms): 25 s (5,510 k-points) and 33 s (5,928 k-points) on 4 vCPUs (AMD EPYC).", "Together these used 2.8 vCPU-hours.", "These runs were for 4 cuts of its faces together."]}}